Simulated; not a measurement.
{"formula": "CaVTeO6", "space_group": "P-31c", "property": "orbital make-up of the electronic states", "method": {"name": "r²SCAN, with Löwdin's projections of the states", "program": "our DFT code", "known_error": "In our tests on 61 crystals, our DFT code and VASP agreed within 0.05 eV on a centre and 1 point on a share nine times in ten, but another choice of orbitals often changes a share by 10 to 60% of itself, and typically moves a centre by 0.1 eV, or by 0.3 for an early metal's d and 0.7 for a metal's p."}, "notes": ["Our DFT code projects the states on free atoms' orbitals, made orthogonal by Löwdin's method, and our own script averages over energy, so counts and shares are approximate.", "A shell's centre is the mean energy of the middle 80% of its filled states, over all its element's atoms, and its marks are the means around their 10% and 90% points. Its count includes its share of the bonds, so a formally empty shell has one too.", "What a shell has below the lowest energy that is counted, as in the 2s bands of N, O and F, is left out, so its count can be short.", "Energies are from the valence-band top, and states are counted down to −12 eV, or −17 for Te 5s. A shell may have gaps between its marks, so its centre is a mean and needn't be a level. Weight in a distant band can pull a mark far out, and the centre too.", "The shares of the highest filled and the lowest empty state are means over any states that are degenerate with them. Those within 0.3 eV can differ, since a flatter band nearby can outweigh that state.", "The rest of the states lies in shells that aren't named, such as most elements' outer s, or in no orbital, as between the atoms. Most metals' empty p shells aren't projected on, so their neighbours' counts and shares take in part of that weight.", "The empty d shell of Ca is projected on for the shares, and not for the counts.", "The d shell of Ca is wide enough to take in part of the neighbours' states, so its weight in the filled states can be too high.", "These states are calculated without spin–orbit coupling, which would split Te 5p.", "The remaining notes are on the crystal's structure and ground state.", "r²SCAN can choose the wrong magnetic order, or give one to a crystal that really has none."], "caution": "The crystal's structure or ground state is in some doubt; see the notes after the results.", "values": {"filled_shells": {"V 3d": {"electrons_per_atom": 2.9, "centre_eV": -3.65, "lower_mark_eV": -6.7, "upper_mark_eV": -0.1}, "Te 5s": {"electrons_per_atom": 0.7, "centre_eV": -10.63, "lower_mark_eV": -10.8, "upper_mark_eV": -8.0}, "Te 5p": {"electrons_per_atom": 1.2, "centre_eV": -6.87, "lower_mark_eV": -7.2, "upper_mark_eV": -5.2}, "O 2p": {"electrons_per_atom": 5.0, "centre_eV": -3.97, "lower_mark_eV": -6.8, "upper_mark_eV": -2.3}}, "shares_within_0.3_eV_of_the_valence_band_top_percent": {"V 3d": 71, "O 2p": 23, "Te 5s": 2, "Te 5p": 1, "Ca 3d": 1, "the rest": 2}, "shares_within_0.3_eV_of_the_conduction_band_bottom_percent": {"V 3d": 73, "O 2p": 21, "Te 5s": 3, "Ca 3d": 1, "Te 5p": 1, "the rest": 2}, "shares_of_the_highest_filled_state_percent": {"V 3d": 70, "O 2p": 25, "Te 5s": 2, "Te 5p": 1, "the rest": 2}, "shares_of_the_lowest_empty_state_percent": {"V 3d": 75, "O 2p": 16, "Te 5s": 5, "Ca 3d": 1, "Te 5p": 1, "the rest": 2}}, "structure": {"cell": {"a": 5.126, "c": 10.03}, "sites": [["Ca", "2b", 0, 0, 0], ["V", "2c", "1/3", "2/3", 0.25], ["Te", "2d", "2/3", "1/3", 0.25], ["O", "12i", 0.0008, 0.3758, 0.6437]], "relaxed_in": "r²SCAN", "starting_structure": "a calculated one from the Alexandria database"}, "ground_state": {"method": "r²SCAN", "program": "our DFT code", "energy_above_hull_meV_per_atom": 38, "magnetic_order": "antiferromagnetic"}, "notes_on_the_results": {"notes": ["The remaining notes are on the crystal's structure and ground state.", "In its magnetic order, a distortion strains the crystal by up to 1.7% and shifts atoms by up to 0.05 Å, which is averaged out in the structure that is given.", "Without a U, the gap in r²SCAN of a compound with moments on an open d shell can be several times too narrow."]}, "run_times": {"this_property": ["Our DFT code, r²SCAN single point with density of states, 2 runs (36 atoms, 72 k-points, 462-point k-mesh for the density of states, spin-polarised): 1.7 to 2.3 min each on 16 vCPUs (AMD EPYC).", "Of these, the runs added for the analysis of the shells (methods run: r²SCAN) used 37 vCPU-minutes.", "Of these, the runs added for the analysis of the band edges (methods run: r²SCAN) used 27 vCPU-minutes.", "A calculation may also rest on runs that weren't added for it."]}}